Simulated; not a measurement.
{"formula": "Ba3BiIr2O9", "space_group": "C2/c", "property": "Mössbauer parameters", "of": {"nucleus": "193Ir"}, "method": {"name": "r²SCAN", "program": "dft", "known_error": "These runs use the DFT code's usual PAW data, as the ground state did."}, "notes": ["The hyperfine field rests on the calculated magnetic order, leaves out its orbital and dipolar parts, which can be as large, and isn't given as a value. It has hardly been tested at this nucleus, and may be several times off.", "Spin–orbit coupling is left out, which can move the gradients at and beside Bi and Ir. In our tests it moved some heavy elements' by next to nothing, and Bi's in Bi₂Se₃ by over half.", "The gradients are those of the magnetic state, whose order, uneven filling of the orbitals or slight distortion can give a site a gradient or an asymmetry that the structure's symmetry forbids.", "The remaining notes are on the crystal's structure and ground state.", "r²SCAN can choose the wrong magnetic order, or give one to a crystal that really has none."], "caution": "The crystal's structure or ground state is in some doubt; see the notes after the results.", "structure": {"cell": {"a": 5.988, "b": 10.214, "c": 14.777, "beta": 92.25}, "sites": [["Ba", "4e", 0, 0.0056, 0.25], ["Ba", "8f", 0.0077, 0.3338, 0.5931], ["Bi", "4a", 0, 0, 0], ["Ir", "8f", 0.0158, 0.3354, 0.1665], ["O", "4e", 0, 0.4931, 0.25], ["O", "8f", 0.0384, 0.1735, 0.0955], ["O", "8f", 0.1948, 0.4039, 0.4277], ["O", "8f", 0.232, 0.0928, 0.9], ["O", "8f", 0.2422, 0.2676, 0.2619]], "relaxed_in": "r²SCAN", "starting_structure": "a measured one from the Crystallography Open Database"}, "values": {"sites": {"Ir": {"isomer_shift_mm_per_s": -0.5, "quadrupole_splitting_mm_per_s": 5.05, "Vzz_1e21_V_per_m2": 30.7, "asymmetry": 0.64, "Vzz_axis": "at 48° to its shortest bond (to O)", "contact_hyperfine_field_T": null}}}, "ground_state": {"method": "r²SCAN", "program": "dft", "energy_above_hull_meV_per_atom": 7, "magnetic_order": "antiferromagnetic"}, "notes_on_the_results": {"notes": ["The parameters are for atoms at rest. Velocities are for the γ ray of 73 keV. The splitting has the sign of eQVzz, for the ground level's tabulated quadrupole moment Q of +751 mb (Stone, IAEA, INDC(NDS)-0833, 2021).", "At Ir the calculation gives a contact hyperfine field of size 12.5 T.", "By Löwdin's projections in the DFT code, Ir's d orbitals hold 6.94 electrons, and dxy + dx²−y² − (dxz + dyz)/2 − dz² is +0.43, with z along the axis of Vzz. These counts move charge from anions to cations, so they compare only between sites with like neighbours, and to about 0.03 electron. A positive imbalance makes Vzz more positive, but uneven p orbitals, which aren't counted, often outweigh it.", "The isomer shift is against Ir metal, from the density at the nucleus by a straight line that is fitted to the measured shifts of 7 sites. So few sites make the known error itself unsure, and five of them are complex ions, which we calculated in salts of our own choice.", "The remaining notes are on the crystal's structure and ground state.", "In r²SCAN, a gap as narrow as this crystal's is often half the real one, or less."]}, "run_times": {"this_property": ["r²SCAN single point with electric field gradients (30 atoms, 96 k-points, spin-polarised): 94 s on 16 vCPUs (Intel Xeon).", "r²SCAN single point (30 atoms, 96 k-points, spin-polarised): 1.9 min on 16 vCPUs (AMD EPYC).", "Together these used 56 vCPU-minutes."]}}